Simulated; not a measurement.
{"formula": "ZnBe2Se3", "space_group": "Cc", "property": "refractive index and optical absorption", "method": {"name": "r²SCAN by independent particles, moved to HSE06's gap, without excitons, local fields, phonons or spin–orbit coupling", "program": "dft", "known_error": "In our tests on 54 crystals with direct gaps over 1.2 eV, it missed the refractive index measured below the gap by 3% on average, while Abbe numbers were about a quarter too high, and absorption near the edge was often only half the measured."}, "notes": ["The onsets share the error of HSE06's gap. In our tests on 150 semiconductors to which it gave 1 to 4 eV, HSE06 missed the measured gap by 0.3 eV on average, and was up to about 1 eV too narrow in ionic ones.", "Coordinates of k are in the reciprocal axes of the conventional cell.", "The remaining notes are on the crystal's structure and ground state.", "The gap in r²SCAN is typically 20 to 30% too narrow, by our tests."], "structure": {"cell": {"a": 6.517, "b": 11.323, "c": 6.505, "beta": 109.11}, "sites": [["Zn", "4a", 0, 0.0863, 0], ["Be", "4a", 0.0002, 0.4167, 0.9988], ["Be", "4a", 0.498, 0.2457, 0.9981], ["Se", "4a", 0.3606, 0.4049, 0.1067], ["Se", "4a", 0.3652, 0.2379, 0.63], ["Se", "4a", 0.3953, 0.0817, 0.1319]], "relaxed_in": "r²SCAN", "starting_structure": "a calculated one from the Alexandria database"}, "values": {"refractive_index_at_long_wavelengths": 2.4, "electronic_permittivity": 5.75, "refractive_index_at_589_nm": 2.49, "refractive_index_at_589_nm_by_polarisation": {"at 17° from c": 2.48, "along b": 2.5, "at 36° from a": 2.5}, "birefringence_at_long_wavelengths": 0.018, "birefringence_at_589_nm": 0.021, "abbe_number": 20, "onset_of_direct_absorption_at_1_per_μm_eV": 4.1, "onset_above_band_gap_eV": 0.57, "onset_of_direct_absorption_at_10_per_μm_eV": 4.67, "direct_absorption_at_589_nm_per_μm": 0, "efficiency_of_an_ideal_solar_cell_0.5_μm_thick_by_direct_absorption_percent": 0.0}, "ground_state": {"method": "r²SCAN", "program": "dft", "energy_above_hull_meV_per_atom": 14, "magnetic_order": "none"}, "notes_on_the_results": {"notes": ["Every transition is moved up by 0.44 eV, which makes the least direct gap 3.83 eV, as in HSE06. The band gap in HSE06 is 3.53 eV, and without phonons nothing is absorbed between the two.", "The transition across r²SCAN's least direct gap, at the zone-boundary point k = (0, 1, 0), is forbidden or nearly so: its Kane energy 2|p|²/m is under 0.01 eV. The first transition at that point whose mean Kane energy is 1 eV or more lies 0.80 eV higher.", "The polarisations' onsets lie close together: their spread, from where one reaches 1 per μm to where all do, is 0.04 eV.", "Up to 11 eV, the mean ε₂, smoothed, has a peak of 16 at 6.6 eV.", "Spin–orbit coupling, which is left out, narrows the band gap by 0.13 eV, but hardly changes the least direct one."]}, "run_times": {"this_property": ["HSE06 single point with band energies (12 atoms, 3×3×3 k-mesh, bands at 3 k-points): 2.7 min on 16 vCPUs (AMD EPYC).", "r²SCAN single point with independent-particle optics, 2 runs (12 atoms, 80 k-points): 20 s (1 k-point for the optics, 22 empty bands) and 7.1 min (45 empty bands) on 4 vCPUs (AMD EPYC).", "Together these used 73 vCPU-minutes."]}}